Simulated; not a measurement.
{"formula": "K2SO4", "space_group": "Pnma", "property": "relaxed structure and ground state", "method": {"name": "PBE+D3", "program": "dft", "in_general": "The crystal is relaxed with density functional theory in a plane-wave PAW code, using PBE+D3, with spin. That is PBE, a GGA functional, with the D3(BJ) correction for dispersion forces. DFT starts from a learned potential's guess (PET-MAD or PET-OMat) where that lies near the starting structure, and from the starting structure too where the guess goes far. A few collinear magnetic orders are tried wherever a moment survives, and the relaxation keeps the starting symmetry unless such an order lowers it. All this is at 0 K, for perfectly ordered crystals, without zero-point energy, spin–orbit coupling or a Hubbard U."}, "structure": {"cell": {"a": 7.482, "b": 5.771, "c": 10.09}, "sites": [["K", "4c", 0.0105, 0.25, 0.2016], ["K", "4c", 0.3287, 0.25, 0.9115], ["S", "4c", 0.2677, 0.25, 0.5802], ["O", "4c", 0.1999, 0.25, 0.44], ["O", "4c", 0.4668, 0.25, 0.5824], ["O", "8d", 0.1984, 0.038, 0.6491]], "relaxed_in": "PBE+D3", "starting_structure": "a measured one from the Crystallography Open Database", "before_relaxation": {"space_group": "Pnma", "cell": {"a": 7.478, "b": 5.77, "c": 10.071}, "sites": [["K", "4c", 0.0109, 0.25, 0.2045], ["K", "4c", 0.326, 0.25, 0.9106], ["S", "4c", 0.267, 0.25, 0.5801], ["O", "4c", 0.2024, 0.25, 0.4415], ["O", "4c", 0.4632, 0.25, 0.5838], ["O", "8d", 0.1983, 0.0412, 0.6478]]}}, "values": {"volume_Å3_per_atom": 15.56, "density_g_per_cm3": 2.66, "formation_energy_eV_per_atom": -1.965, "band_gap_eV": 5.48, "least_direct_gap_eV": 5.48, "magnetic_order": "none"}, "measured": ["Measured at 296 K: a = 7.478 Å, b = 5.770 Å and c = 10.071 Å (Ojima et al., Acta Crystallographica B, 1995; COD 2101318). The relaxed volume is 0.3% larger. In the measured cell, the relaxed fractional coordinates put every atom within 0.03 Å of its measured place."], "notes_on_the_results": {"notes": ["Relaxed K₂SO₄: space group Pnma, 28 atoms in the primitive cell, 15.56 Å³ per atom, 2.66 g/cm³", "Neighbours: K1 has 9 O at 2.73 to 3.13 Å. K2 has 10 O at 2.71 to 3.16 Å [1 more O at 3.48 Å]. S has 4 O (1 at 1.49 and 3 at 1.50 Å). O1 has 1 S at 1.50 Å and 5 K at 2.73 to 3.16 Å. O2 has 1 S at 1.49 Å and 4 K (1 at 2.71, 1 at 2.88 and 2 at 3.13 Å). O3 has 1 S at 1.50 Å and 5 K at 2.73 to 3.09 Å. The shortest K–S distance is 3.29 Å and K–K 3.77 Å.", "Formation energy: −1.965 eV per atom, from bcc K (space group Im-3m), orthorhombic S₈ (space group Fddd) and O₂ molecules.", "Magnetism: no moments survive from a start with parallel spins.", "Band gap (PBE+D3): 5.48 eV, direct, at Γ."]}, "run_times": {"this_calculation": ["PBE+D3 single point, 2 runs (28 atoms): 12 s (90 k-points) and 36 s (24 k-points, spin-polarised) on 4 vCPUs.", "PBE+D3 relaxation (28 atoms, 24 k-points, 7 steps): 82 s on 4 vCPUs (AMD EPYC).", "PBE+D3 single point with band energies (28 atoms, 24 k-points, bands at 57 k-points): 13 s on 16 vCPUs (Intel Xeon).", "PBE+D3 single point with band energies (28 atoms, 24 k-points, bands at 14 k-points): 13 s on 4 vCPUs (AMD EPYC).", "s-dftd3, D3 dispersion energies at several volumes (28 atoms): 1 s on 4 vCPUs (AMD EPYC).", "Together these used 13 vCPU-minutes."]}}